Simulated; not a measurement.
{"material": "amorphous SiO₂/largely crystalline HfO₂ with an oxide layer of P", "family": "dipole layers between amorphous silica and largely crystalline hafnia", "design": {"dopant": "P", "codopant": null, "share": 50}, "added_cations_1e14_per_cm2": {"P": 7.26}, "method": "Learned potentials made this structure. NEP89 quenched the two films, and PET-MAD relaxed them, and then, with every mass set to 25 u, melted the middle of the stack at 5000 K, held it at 3200 K for 4.5 ps, cooled it to 1400 K in 9 ps and then to 100 K, and relaxed it. r²SCAN at 500 eV (PAW, Γ point, dipole correction) then relaxed it for up to 12 steps, towards 0.12 eV/Å. Atoms tagged 0 stayed where the potentials put them, and those tagged 2 moved as one body. The undoped stacks' and crystalline oxides' values were calculated beforehand in the DFT code, with the same PAW files. A threshold shift is the vacuum step of a blank, which is the same stack with a layer of HfO₂, less this stack's. In trials with P alone, no chain of bonds joined the silica to the hafnia in 3 of 16 cells. The shift of such a cell is that of two separate faces with the oxide between them, and not of a bonded gate stack.", "check_against_measurements": "This method missed its check: for six elements, differences between mean shifts were 0.32 V off, where 0.25 was allowed and predicting no change gives 0.44. That supports a large change's direction, and not its size. The other quantities are unchecked. No measured shift was compared for P.", "limits": "There is no silicon channel, gate metal or fixed charge, and the layer was put at the interface by hand. The potentials have no explicit long-range electrostatics. PET-MAD's energies favour large dipoles more than r²SCAN's do, so it probably exaggerates differences between layers. The slab's free faces can set its gap. The melt's height is fixed by an assumed volume for each oxide, which the added thickness mostly repeats.", "note": "This is one small glass. Its step scatters from glass to glass by 0.6 to 1.2 V, depending on the layer, so only the mean of many is a prediction. A state's shares are as the DFT code divides it among the atoms, and another division would give other shares.", "zero_of_the_shifts": "The blank only adds HfO₂ to HfO₂, which should shift nothing, yet its vacuum step lies 0.26 ± 0.05 V from that of the stack with no layer, for an unknown cause. So the zero of these shifts is unsure by about that much, and those from the blank were mostly more negative than the measured ones.", "threshold_shift_of_all_cells_V": {"mean": -0.386, "standard_error": 0.126, "cells": 123, "mean_from_the_stack_with_no_layer": -0.117}, "r2SCAN": {"vacuum_step_hafnia_less_silica_eV": 0.734, "slab_gap_eV": 3.385, "highest_filled_state_shares": {"O": 0.95, "Si": 0.0, "Hf": 0.04, "P": 0.0}, "lowest_empty_state_shares": {"O": 0.71, "Si": 0.28, "Hf": 0.0, "P": 0.01}, "threshold_shift_V": -2.64, "largest_force_left_eV_per_angstrom": 0.983, "dopants": {"P": {"effective_coordination_number": 3.89, "oxygen_bond_angstrom": 1.532, "share_of_its_oxygens_on_Si": 0.26, "share_of_its_oxygens_on_Hf": 0.65}}, "Si_O_Si_bridges": 43, "oxygens_on_one_Si": 9, "O_O_bonds": 0}, "structure_from_the_learned_potentials": {"cell_angstrom": [10.5, 10.5, 30.0], "elements": "O O O O O Si O Si O O O O Si O Si O Si O Si O O O O Si O Si Si Si O Si O O O Si O Si Si O Si Si O O Si O O Si O Si O O O O O O O Si Si O O O O Si O O O O O O Si O O Si O Hf O O O O Hf Hf O O Hf O O Hf O O Hf O Hf O O O O O Hf O Hf O O O O O O O Hf O O O Hf Hf Hf O O Hf O Hf Hf O O O Hf Hf Hf O O O O O O Hf Hf Hf O O Hf O O O O O O Hf P O P O O O O O O O P P O O O P O P O P O O P O O O O O", "tags": "0001011101010110011000000001011011100000001011011100110001011111101111011222212112112211212122221211222212212112211212122211112221121112111112121111111111111111111111111111", "positions_angstrom": [[1.98, 3.914, 7.793], [7.871, 2.614, 7.91], [5.545, 5.747, 6.414], [5.284, 0.257, 10.278], [4.013, 0.08, 5.834], [0.568, 1.636, 11.856], [3.402, 4.85, 10.358], [0.447, 4.61, 12.723], [9.98, 6.447, 5.033], [6.93, 2.171, 12.64], [4.756, 4.007, 8.182], [4.355, 1.43, 12.314], [0.583, 4.335, 8.522], [7.632, 10.4, 11.828], [2.762, 8.62, 11.83], [0.914, 9.46, 8.772], [7.845, 2.907, 6.295], [1.755, 8.9, 13.082], [1.844, 0.157, 9.378], [8.814, 4.104, 5.774], [8.344, 1.584, 5.46], [6.611, 7.559, 8.092], [1.002, 4.284, 5.379], [5.262, 9.753, 6.45], [1.362, 9.98, 6.258], [8.335, 0.04, 5.982], [10.143, 5.045, 5.873], [8.088, 1.05, 12.979], [5.351, 8.254, 5.827], [6.588, 6.97, 9.643], [9.568, 1.475, 12.41], [2.798, 0.661, 8.086], [9.56, 5.22, 12.158], [4.272, 0.076, 11.483], [1.58, 0.815, 12.84], [9.176, 7.733, 5.671], [5.084, 4.227, 6.613], [10.095, 8.07, 6.968], [2.203, 3.553, 6.204], [0.196, 9.522, 7.323], [6.27, 3.27, 6.045], [4.989, 9.603, 8.037], [5.472, 2.625, 12.125], [9.394, 0.018, 7.237], [8.604, 1.366, 10.044], [4.801, 4.366, 9.732], [2.123, 1.965, 5.899], [2.16, 5.763, 10.798], [8.184, 0.66, 14.504], [7.976, 6.593, 10.421], [6.756, 10.362, 6.322], [8.835, 9.25, 5.053], [2.526, 7.384, 10.851], [4.197, 9.212, 12.349], [10.26, 2.956, 8.695], [2.582, 0.539, 6.487], [6.294, 7.138, 6.544], [2.812, 9.995, 10.645], [7.734, 7.048, 5.863], [5.787, 5.615, 9.772], [8.302, 3.966, 10.232], [8.206, 5.214, 11.29], [7.013, 5.047, 12.402], [1.668, 5.576, 12.317], [1.072, 1.244, 10.321], [10.331, 5.324, 7.475], [5.414, 3.125, 10.578], [0.944, 5.278, 9.811], [8.736, 2.755, 9.243], [5.746, 8.206, 10.275], [3.7, 4.014, 5.796], [5.877, 9.551, 9.379], [0.429, 4.587, 14.335], [1.788, 7.369, 23.44], [5.286, 0.686, 24.967], [0.038, 1.0, 23.141], [5.285, 3.493, 24.905], [2.951, 1.904, 18.635], [8.789, 2.119, 23.435], [6.673, 9.193, 20.887], [4.858, 6.384, 12.681], [1.786, 0.687, 24.962], [3.351, 3.311, 20.624], [8.644, 4.962, 21.443], [5.29, 8.746, 24.913], [5.289, 7.37, 23.444], [3.076, 9.824, 19.201], [1.941, 1.994, 21.201], [3.539, 10.035, 24.539], [1.733, 4.602, 20.85], [0.04, 10.037, 24.537], [9.884, 2.633, 15.38], [3.538, 1.001, 23.147], [8.789, 5.934, 24.965], [5.284, 5.933, 24.967], [7.042, 8.778, 22.962], [5.376, 4.469, 16.47], [0.038, 6.253, 23.145], [9.548, 0.714, 16.09], [5.44, 7.64, 21.317], [1.787, 5.933, 24.96], [3.538, 6.254, 23.145], [1.784, 3.494, 24.9], [7.038, 6.254, 23.152], [0.236, 10.155, 14.655], [3.532, 3.523, 22.95], [0.036, 4.782, 24.529], [4.25, 2.978, 16.251], [0.038, 8.774, 22.959], [0.454, 3.025, 19.179], [1.215, 1.209, 19.312], [3.534, 4.783, 24.531], [5.287, 2.119, 23.438], [8.814, 2.383, 21.325], [3.35, 4.354, 18.926], [7.039, 10.036, 24.543], [5.214, 2.738, 21.297], [1.787, 2.118, 23.431], [8.278, 6.094, 19.804], [1.791, 8.744, 24.909], [8.787, 3.495, 24.904], [0.033, 3.524, 22.946], [1.448, 4.875, 18.68], [2.906, 1.542, 16.639], [0.085, 8.509, 20.781], [0.429, 10.344, 20.509], [7.036, 3.528, 22.952], [7.038, 1.004, 23.153], [8.79, 8.746, 24.917], [10.319, 5.734, 19.607], [5.45, 9.178, 18.973], [7.036, 4.784, 24.536], [7.059, 3.502, 20.847], [3.746, 8.675, 20.861], [8.668, 7.696, 21.192], [8.793, 0.687, 24.964], [10.249, 3.894, 20.924], [1.854, 2.709, 15.236], [5.118, 10.204, 21.286], [6.53, 5.215, 19.984], [8.625, 1.803, 17.555], [3.547, 8.777, 22.957], [1.87, 7.823, 21.294], [8.789, 7.373, 23.445], [4.243, 9.613, 18.176], [10.107, 8.439, 18.79], [0.603, 3.532, 15.502], [0.838, 3.21, 12.004], [4.41, 0.211, 17.165], [0.71, 4.314, 16.79], [7.488, 9.841, 9.337], [3.722, 7.122, 19.45], [4.918, 3.86, 13.014], [8.56, 3.93, 19.014], [7.774, 2.899, 18.161], [5.644, 5.264, 13.2], [4.678, 6.127, 17.297], [2.717, 0.023, 14.927], [3.766, 8.381, 17.278], [1.58, 10.24, 13.997], [9.693, 9.624, 10.631], [3.572, 6.948, 17.965], [6.725, 2.334, 19.111], [8.447, 10.36, 10.477], [0.903, 0.877, 17.224], [5.966, 5.249, 14.703], [8.681, 8.876, 18.39], [2.178, 6.493, 17.592], [8.102, 9.802, 19.491], [7.829, 7.584, 18.388], [7.104, 3.732, 17.031], [8.748, 9.578, 17.034]]}, "structure_after_r2SCAN": {"cell_angstrom": [10.5, 10.5, 30.0], "elements": "O O O O O Si O Si O O O O Si O Si O Si O Si O O O O Si O Si Si Si O Si O O O Si O Si Si O Si Si O O Si O O Si O Si O O O O O O O Si Si O O O O Si O O O O O O Si O O Si O Hf O O O O Hf Hf O O Hf O O Hf O O Hf O Hf O O O O O Hf O Hf O O O O O O O Hf O O O Hf Hf Hf O O Hf O Hf Hf O O O Hf Hf Hf O O O O O O Hf Hf Hf O O Hf O O O O O O Hf P O P O O O O O O O P P O O O P O P O P O O P O O O O O", "tags": "0001011101010110011000000001011011100000001011011100110001011111101111011222212112112211212122221211222212212112211212122211112221121112111112121111111111111111111111111111", "positions_angstrom": [[1.98, 3.914, 7.793], [7.871, 2.614, 7.91], [5.545, 5.747, 6.414], [5.268, 0.311, 10.237], [4.013, 0.08, 5.834], [0.486, 1.575, 11.76], [3.316, 4.633, 10.393], [0.363, 4.527, 12.628], [9.98, 6.447, 5.033], [6.872, 2.091, 12.554], [4.756, 4.007, 8.182], [4.263, 1.452, 12.245], [0.583, 4.335, 8.522], [7.57, 10.353, 11.612], [2.902, 8.501, 11.702], [0.914, 9.46, 8.772], [7.845, 2.907, 6.295], [1.786, 8.722, 12.834], [1.86, 0.13, 9.358], [8.814, 4.104, 5.774], [8.344, 1.584, 5.46], [6.611, 7.559, 8.092], [1.002, 4.284, 5.379], [5.262, 9.753, 6.45], [1.362, 9.98, 6.258], [8.335, 0.04, 5.982], [10.143, 5.045, 5.873], [8.001, 0.94, 12.82], [5.351, 8.254, 5.827], [6.507, 6.97, 9.644], [9.484, 1.389, 12.282], [2.798, 0.661, 8.086], [9.555, 5.235, 12.016], [4.263, 0.085, 11.443], [1.465, 0.665, 12.68], [9.176, 7.733, 5.671], [5.084, 4.227, 6.613], [10.095, 8.07, 6.968], [2.203, 3.553, 6.204], [0.196, 9.522, 7.323], [6.27, 3.27, 6.045], [4.989, 9.603, 8.037], [5.426, 2.624, 12.109], [9.394, 0.018, 7.237], [8.711, 1.291, 9.921], [4.754, 4.345, 9.745], [2.123, 1.965, 5.899], [2.159, 5.657, 10.817], [8.015, 0.321, 14.246], [7.867, 6.491, 10.377], [6.756, 10.362, 6.322], [8.835, 9.25, 5.053], [2.7, 7.227, 10.771], [4.264, 9.194, 12.265], [10.26, 2.956, 8.695], [2.582, 0.539, 6.487], [6.294, 7.138, 6.544], [2.852, 9.929, 10.561], [7.734, 7.048, 5.863], [5.527, 5.739, 9.782], [8.233, 3.894, 10.24], [8.132, 5.158, 11.301], [7.011, 4.963, 12.452], [1.62, 5.499, 12.32], [1.053, 1.2, 10.243], [10.331, 5.324, 7.475], [5.449, 3.138, 10.558], [0.942, 5.286, 9.787], [8.74, 2.738, 9.241], [5.785, 8.272, 10.278], [3.7, 4.014, 5.796], [5.877, 9.6, 9.365], [0.127, 4.307, 14.19], [1.173, 6.746, 22.779], [4.67, 0.063, 24.307], [-0.578, 0.376, 22.48], [4.669, 2.87, 24.245], [2.661, 1.404, 18.349], [8.174, 1.496, 22.774], [6.05, 8.497, 20.219], [4.961, 6.37, 12.96], [1.17, 0.063, 24.302], [2.79, 2.716, 20.034], [7.895, 4.439, 20.671], [4.674, 8.123, 24.253], [4.674, 6.747, 22.783], [2.489, 9.308, 18.629], [1.356, 1.393, 20.664], [2.924, 9.412, 23.878], [1.243, 4.109, 20.327], [-0.576, 9.414, 23.876], [9.808, 2.106, 14.989], [2.922, 0.378, 22.487], [8.173, 5.311, 24.304], [4.668, 5.31, 24.306], [6.427, 8.155, 22.302], [5.359, 4.105, 16.675], [-0.578, 5.63, 22.484], [9.416, 0.17, 15.746], [4.798, 6.925, 20.619], [1.171, 5.31, 24.3], [2.922, 5.63, 22.484], [1.169, 2.87, 24.239], [6.422, 5.631, 22.491], [0.111, 9.732, 14.28], [2.916, 2.9, 22.289], [-0.58, 4.159, 23.869], [4.303, 2.611, 16.112], [-0.578, 8.15, 22.298], [0.192, 2.561, 18.664], [0.799, 0.666, 18.777], [2.918, 4.16, 23.87], [4.671, 1.496, 22.778], [8.222, 1.848, 20.666], [2.95, 3.885, 18.369], [6.424, 9.413, 23.882], [4.684, 2.221, 20.592], [1.171, 1.495, 22.771], [7.862, 5.523, 19.001], [1.176, 8.121, 24.248], [8.171, 2.872, 24.243], [-0.583, 2.901, 22.286], [1.106, 4.572, 18.233], [2.846, 1.32, 16.359], [-0.538, 7.928, 20.16], [-0.217, 9.738, 19.72], [6.42, 2.904, 22.292], [6.423, 0.381, 22.493], [8.174, 8.122, 24.256], [9.843, 5.26, 19.144], [4.734, 8.339, 18.416], [6.421, 4.161, 23.875], [6.539, 2.912, 20.141], [3.13, 8.007, 20.201], [8.016, 7.084, 20.495], [8.177, 0.064, 24.304], [9.717, 3.39, 20.284], [1.704, 2.698, 15.291], [4.52, 9.522, 20.649], [6.078, 4.468, 18.594], [8.6, 1.13, 17.313], [2.931, 8.154, 22.297], [1.236, 7.243, 20.653], [8.174, 6.749, 22.784], [3.659, 9.058, 17.629], [9.415, 7.63, 18.194], [0.269, 3.224, 15.336], [0.758, 3.15, 11.854], [4.11, -0.282, 16.802], [-0.039, 3.977, 16.584], [7.455, 9.904, 9.151], [2.729, 6.548, 18.668], [4.882, 3.831, 13.011], [8.308, 3.338, 18.493], [7.624, 2.272, 17.588], [5.685, 5.167, 13.392], [4.217, 5.836, 16.691], [2.589, -0.142, 14.673], [3.068, 7.986, 16.602], [1.477, 10.008, 13.751], [9.609, 9.459, 10.458], [2.951, 6.485, 17.15], [6.426, 1.753, 18.402], [8.436, 10.302, 10.318], [0.732, 0.376, 16.736], [6.067, 4.951, 14.844], [8.073, 8.237, 17.687], [1.685, 5.879, 16.629], [7.427, 9.137, 18.761], [7.174, 6.977, 17.574], [7.144, 3.021, 16.35], [8.372, 8.991, 16.399]]}, "run_times": ["melt and quench of 2 cells with the learned potential PET-MAD, 64 runs (172 atoms): 2,562 to 6,478 s each on 4 vCPUs (AMD EPYC, Intel Xeon).", "r²SCAN relaxation, 127 runs (172 atoms): 106 to 929 s each on 16 vCPUs (AMD EPYC, Intel Xeon).", "HSE06 single point, 4 runs (172 atoms): 365 to 768 s each on 16 vCPUs (AMD EPYC, Intel Xeon)."]}